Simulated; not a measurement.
{"formula": "HoMoO4Cl", "space_group": "C2/m", "property": "orbital make-up of the electronic states", "method": {"name": "r²SCAN, with Löwdin's projections of the states", "program": "our DFT code", "known_error": "In our tests on 61 crystals, our DFT code and VASP agreed within 0.05 eV on a centre and 1 point on a share nine times in ten, but another choice of orbitals often changes a share by 10 to 60% of itself, and typically moves a centre by 0.1 eV, or by 0.3 for an early metal's d and 0.7 for a metal's p."}, "notes": ["Our DFT code projects the states on free atoms' orbitals, made orthogonal by Löwdin's method, and our own script averages over energy, so counts and shares are approximate.", "A shell's centre is the mean energy of the middle 80% of its filled states, over all its element's atoms, and its marks are the means around their 10% and 90% points. Its count includes its share of the bonds, so a formally empty shell has one too.", "What a shell has below the lowest energy that is counted, as in the 2s bands of N, O and F, is left out, so its count can be short.", "Energies are from the valence-band top, and states are counted down to −12 eV. A shell may have gaps between its marks, so its centre is a mean and needn't be a level. Weight in a distant band can pull a mark far out, and the centre too.", "The shares of the highest filled and the lowest empty state are means over any states that are degenerate with them. Those within 0.3 eV can differ, since a flatter band nearby can outweigh that state.", "The rest of the states lies in shells that aren't named, such as most elements' outer s, or in no orbital, as between the atoms. Most metals' empty p shells aren't projected on, so their neighbours' counts and shares take in part of that weight.", "The d shell of Ho is wide enough to take in part of the neighbours' states, so its weight in the filled states can be too high.", "The remaining notes are on the crystal's structure and ground state.", "Ho is calculated as trivalent, with its 4f electrons held in the core, so their moment and levels are left out. Its PAW file is pslibrary's, regenerated with an added f projector that was set by agreement with VASP.", "The gap in r²SCAN is usually too narrow, but the 4f levels that are left out, above all Pr's and Tb's, can really lie inside a wide gap, and make the real one narrower still."], "structure": {"cell": {"a": 10.189, "b": 7.191, "c": 6.801, "beta": 107.34}, "sites": [["Ho", "4i", 0.2229, 0, 0.1104], ["Mo", "4i", 0.3625, 0, 0.7314], ["O", "4i", 0.2955, 0, 0.4644], ["O", "4i", 0.4576, 0, 0.1996], ["O", "8j", 0.2003, 0.3098, 0.1533], ["Cl", "4i", 0.0091, 0, 0.764]], "relaxed_in": "r²SCAN", "starting_structure": "a calculated one from the Materials Project"}, "values": {"filled_shells": {"Ho 5d": {"electrons_per_atom": 1.2, "centre_eV": -3.23, "lower_mark_eV": -5.2, "upper_mark_eV": -1.1}, "Mo 4d": {"electrons_per_atom": 3.4, "centre_eV": -4.66, "lower_mark_eV": -5.4, "upper_mark_eV": -3.4}, "O 2p": {"electrons_per_atom": 4.7, "centre_eV": -2.97, "lower_mark_eV": -5.1, "upper_mark_eV": -1.2}, "Cl 3p": {"electrons_per_atom": 5.5, "centre_eV": -1.08, "lower_mark_eV": -2.4, "upper_mark_eV": -0.3}}, "shares_within_0.3_eV_of_the_valence_band_top_percent": {"Cl 3p": 93, "Ho 5d": 4, "O 2p": 2, "the rest": 1}, "shares_within_0.3_eV_of_the_conduction_band_bottom_percent": {"Mo 4d": 53, "O 2p": 26, "Ho 5d": 16, "Cl 3p": 1, "the rest": 4}, "shares_of_the_highest_filled_state_percent": {"Cl 3p": 93, "Ho 5d": 4, "O 2p": 2, "the rest": 1}, "shares_of_the_lowest_empty_state_percent": {"Mo 4d": 53, "O 2p": 22, "Ho 5d": 20, "Cl 3p": 3, "the rest": 3}}, "ground_state": {"method": "r²SCAN", "program": "our DFT code", "energy_above_hull_meV_per_atom": 0, "magnetic_order_without_4f_moments": "none"}, "run_times": {"this_property": ["Our DFT code, r²SCAN single point with density of states (14 atoms, 100 k-points, 900-point k-mesh for the density of states): 30 s on 16 vCPUs (AMD EPYC)."]}}